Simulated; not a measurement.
{"formula": "CdCl2", "space_group": "R-3m", "property": "relaxed structure and ground state", "method": {"name": "B3LYP", "program": "dft", "in_general": "The crystal is relaxed with density functional theory in a plane-wave PAW code, using B3LYP, a hybrid functional that was fitted to molecules, with a fifth of exact exchange, with spin. DFT starts from a learned potential's guess (PET-MAD or PET-OMat) where that lies near the starting structure, and from the starting structure too where the guess goes far. A few collinear magnetic orders are tried wherever a moment survives, and the relaxation keeps the starting symmetry unless such an order lowers it. All this is at 0 K, for perfectly ordered crystals, without zero-point energy, spin–orbit coupling, a Hubbard U or long-range dispersion forces. Here r²SCAN relaxes each crystal first and searches its magnetic orders. B3LYP then relaxes it again on a coarser k-mesh, and its energy is corrected to the usual mesh by the change that r²SCAN shows between the two. In HSE06, where we tested it, that leaves an error of about 2 meV per atom in an insulator, and up to 20 in a metal. Where both functionals give a crystal no moments and a gap of over 0.15 eV, and r²SCAN shows that the coarser mesh displaces its structure, that is corrected in the same way."}, "caution": "Some of these results are doubtful; see the notes after them.", "values": {"volume_Å3_per_atom": 40.06, "density_g_per_cm3": 2.53, "formation_energy_eV_per_atom": -1.254, "band_gap_eV": 5.36, "least_direct_gap_eV": 5.36, "magnetic_order": "none"}, "structure": {"cell": {"a": 3.953, "c": 26.648}, "sites": [["Cd", "3a", 0, 0, 0], ["Cl", "6c", 0, 0, 0.28]], "relaxed_in": "B3LYP", "starting_structure": "a measured one from the Crystallography Open Database", "before_relaxation": {"space_group": "R-3m", "cell": {"a": 3.853, "c": 17.458}, "sites": [["Cd", "3a", 0, 0, 0], ["Cl", "6c", 0, 0, 0.25]]}}, "measured": ["The calculation began from the structure of COD 1011332 (Zeitschrift für Kristallographie 74, 546, 1930)."], "notes_on_the_results": {"notes": ["Relaxed CdCl₂: space group R-3m, 3 atoms in the primitive cell, 40.06 Å³ per atom, 2.53 g/cm³", "Neighbours: Cd has 6 Cl at 2.69 Å [CdCl₆ octahedron, angles 85 to 95°]. Cl has 3 Cd at 2.69 Å. The shortest Cd–Cd distance is 3.95 Å.", "The strongest bonds, judged by their lengths, form layers, and the shortest contact between those is Cl–Cl at 6.45 Å.", "Formation energy: −1.254 eV per atom, from hcp Cd (space group P6_3/mmc) and Cl₂ molecules.", "Magnetism: no moments.", "r²SCAN had relaxed the crystal to 26.14 Å³ per atom.", "Band gap (B3LYP): 5.36 eV, direct, at Γ. The valence bands are as high at a point near k = (0.14, 0, 1), to within 0.01 eV. On this structure r²SCAN's gap is 4.45 eV, and direct. Here k is in the reciprocal axes of the conventional cell."], "on_the_method": {"caveats": ["Its layers, chains or molecules are all but unbound in this functional, so its volume probably depends on where the relaxation stopped."]}}, "run_times": {"this_calculation": ["r²SCAN single point, 3 runs (3 atoms): from 2 s (32 k-points) to 6 s (108 k-points, spin-polarised) on 4 vCPUs (AMD EPYC), summing to 13 s.", "r²SCAN relaxation, 2 runs (3 atoms): 7 s (500 k-points, 2 steps) and 13 s (108 k-points, 7 steps) on 4 vCPUs (AMD EPYC).", "B3LYP relaxation, 2 runs (3 atoms, 32 k-points): 17 s (2 steps) and 2.1 min (19 steps) on 16 vCPUs (AMD EPYC).", "r²SCAN single point with band energies, 2 runs (3 atoms, 100 k-points): 2 s (bands at 30 k-points) and 3 s (bands at 61 k-points) on 4 vCPUs (AMD EPYC).", "B3LYP single point with band energies (3 atoms, 49 k-points, bands at 2 k-points): 7 s on 16 vCPUs (AMD EPYC).", "Together these used 43 vCPU-minutes."]}}